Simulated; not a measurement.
{"formula": "Cs2TlLaF6", "space_group": "P2_1/c", "property": "Bader charges", "method": {"name": "r²SCAN, with Bader's analysis of the density", "program": "our DFT code", "known_error": "In our tests on over 100 crystals, our DFT code's and VASP's mean charges of an element differed by 0.01 e in the median, and by about 0.3 e at most, in perchlorates, where our DFT code's match a calculation with all the electrons."}, "notes": ["A Bader charge is not an oxidation state: in a salt it's usually smaller, and in an alloy it also counts how the atoms share the space.", "Our own script averages the atoms' charges, and gives any maximum of the density on a bond between two like atoms of a non-metal or metalloid to those atoms.", "The values leave out spin–orbit coupling.", "The remaining notes are on the crystal's structure and ground state.", "Without spin–orbit coupling, the gap in r²SCAN of a halide of Tl or Pb is typically about 10% too narrow.", "With spin–orbit coupling a gap in r²SCAN is usually too narrow, so it needn't be nearer the real one than the gap without."], "structure": {"cell": {"a": 6.919, "b": 7.048, "c": 11.949, "beta": 125.06}, "sites": [["Cs", "4e", 0.2372, 0.039, 0.7488], ["Tl", "2a", 0, 0, 0], ["La", "2d", 0.5, 0, 0.5], ["F", "4e", 0.1914, 0.1912, 0.4592], ["F", "4e", 0.2588, 0.7359, 0.4473], ["F", "4e", 0.3591, 0.0365, 0.2714]], "relaxed_in": "r²SCAN", "starting_structure": "a calculated one from the Alexandria database"}, "values": {"mean_charges_e": {"Cs": 0.91, "Tl": 0.87, "La": 2.3, "F": -0.83}, "mean_basin_volumes_Å3": {"Cs": 37.9, "Tl": 30.3, "La": 19.0, "F": 18.8}}, "ground_state": {"method": "r²SCAN", "program": "our DFT code", "energy_above_hull_meV_per_atom": 47, "magnetic_order": "none"}, "run_times": {"this_property": ["Our DFT code, r²SCAN single point with Bader charges (20 atoms, 90 k-points): 18 s on 16 vCPUs (Intel Xeon)."]}}